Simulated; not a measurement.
{"formula": "SrZn2Al2", "space_group": "I4/mmm", "property": "optical response and colour of a metal", "method": {"name": "r²SCAN", "program": "dft", "known_error": "In our tests on 21 metals, its reflectance near 633 nm missed the measured one by 4 percentage points in the median, but by 19 to 28 in copper, TiN and AuAl₂, and in an earlier test by 38 in VN."}, "notes": ["The spectrum is that of independent particles, without local fields or spin–orbit coupling. The free electrons' damping isn't calculated, but taken as 0.1 eV. The transitions between bands are smeared by 0.1 eV, and their lifetimes, which would smooth peaks and dips, are left out.", "A reflectance is a flat surface's at normal incidence, and the colour is that of its mirror reflection in daylight. They and ε are means over polarisations. The film is free-standing and has that mean ε, and the sunlight is AM1.5G. The sphere is far smaller than the wavelength, and a value for a range is a mean over photon energy. The dip is the lowest clear local minimum from 390 to 750 nm, and its place is only rough.", "The lowest plasmon is taken as the first energy at which ε₁ rises through zero with an ε₂ under 2, or under 5 if that zero is sharp. The strongest peak of energy loss can lie far higher. Over 8 eV ε₁ often grazes zero, so the plasmon can be many eV wide, and another zero could have counted. Its energy hasn't been tested against measurement."], "structure": {"cell": {"a": 4.238, "c": 11.327}, "sites": [["Sr", "2a", 0, 0, 0], ["Zn", "4e", 0, 0, 0.3866], ["Al", "4d", 0, 0.5, 0.25]], "relaxed_in": "r²SCAN", "starting_structure": "a calculated one from the Open Quantum Materials Database"}, "values": {"unscreened_plasma_energy_of_free_electrons_eV": 6.02, "least_unscreened_plasma_energy_over_polarisations_eV": 5.61, "polarisation_of_plasmon_and_onset": "none, as they are those of the mean ε", "lowest_plasmon_eV": 12.68, "interband_onset_eV": null, "reflectance_percent": {"450 nm": 58, "550 nm": 58, "633 nm": 54, "650 nm": 53}, "permittivity_at_633_nm": {"ε1": 0.85, "ε2": 22}, "dip_in_reflectance": {"wavelength_nm": 710, "reflectance_percent": 50}, "interband_ε2": {"0.5 eV": 23, "0.75 eV": 19, "1 eV": 16, "1.25 eV": 15, "1.5 eV": 17, "2 eV": 22, "3 eV": 15, "5 eV": 4.4}, "colour_CIELAB": {"L*": 80, "a*": -2, "b*": -1, "C*": 2}, "sunlight_absorbed_by_an_opaque_piece_percent": 38, "daylight_through_a_10_nm_film_percent": 21, "width_of_hyperbolic_range_eV": 0.0, "absorption_of_a_small_sphere_in_water_um2_per_um3": {"400 to 700 nm": 15, "700 to 1350 nm": 7.4}, "mean_interband_ε2_from_800_to_2500_nm": 17}, "ground_state": {"method": "r²SCAN", "program": "dft", "energy_above_hull_meV_per_atom": 0, "magnetic_order": "none"}, "notes_on_the_results": {"notes": ["The free electrons' plasma energy is 6.02 eV (6.2 across c and 5.6 along c). The mean ε₁ first rises through zero at 1.57 eV, but with an ε₂ of 18 that is too damped to count as a plasmon. The lowest zero that is sharp, or has little loss, is the plasmon at 12.68 eV.", "Up to 8 eV, the mean ε₂ of the transitions between bands has a local peak of 22 at 2.1 eV. It is already over 1 at 0.3 eV, the lowest energy that is looked at, so no onset is given. A clear window, in which it stays under 1 just above the plasmon, is looked for only where the plasmon lies under 5 eV.", "At 633 nm, by axis, ε is −1.9 + 25i across c and 6.4 + 15i along c. Depending on the polarisation, it reflects 59% across c and 44% along c, a contrast of 15 points.", "Between 0.5 and 5 eV, a small sphere of it in water absorbs with its most prominent peak at 1.63 eV, where its cross-section for each volume is 11 μm² per μm³ and ε is −1.9 + 8.8i for the polarisation that absorbs most. By 5 eV that cross-section has risen further, to 104. The sphere's plasmon needs ε₁ near −3.5 and a small ε₂.", "From 1.82 eV to 2.49 eV, ε₁ is negative for one polarisation and positive for another, and that is the widest of several such stretches. But to count as hyperbolic it has to be larger in size than ε₂ in both, and no such range is 0.05 eV wide. Within that stretch it comes nearest at 2.15 eV, where ε is −5.2 + 24i across c and 4.0 + 18i along c."]}, "run_times": {"this_property": ["r²SCAN single point with independent-particle optics (5 atoms, 576 k-points, 35 empty bands, k·p interpolation between the k-points): 3.7 min on 4 vCPUs (AMD EPYC)."]}}